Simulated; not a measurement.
{"formula": "CdSb4Se7", "space_group": "P-3m1", "property": "relaxed structure and formation energy", "method": {"name": "r²SCAN+rVV10", "program": "dft", "known_error": "On layered crystals in our tests, it missed measured formation enthalpies by 0.08 eV per atom and volumes by 1.9% on average. Its competing phases and elements may have used any of our builds. Put on one zero, their energies agreed within 0.13 meV per atom in nine of ten, but about one magnetic run in fifty ended in another state."}, "notes": ["A learned potential took the relaxation's first steps, and DFT finished it. No distortion of lower symmetry was looked for, except any that an order of spins or orbitals brings, so the crystal may be unstable against one.", "The values with spin–orbit coupling rest on a further run, with no atom moved. All the others leave it out.", "The hull is built from a list of measured and predicted phases of these elements, in the same method. Most of those were relaxed by a learned potential and then loosely by DFT, which in a few left the potential's cell as it was.", "A label such as Sb1 counts that element's sites, in the structure's order.", "The formation energy is relative to hcp Cd, rhombohedral Sb and trigonal Se.", "Our list of phases has no other structure of this formula, so none was compared.", "Its two gaps alone don't show whether spin–orbit coupling has inverted the bands."], "caution": "Some of these results are doubtful; see the notes after them.", "values": {"formation_energy_eV_per_atom": -0.342, "energy_above_hull_meV_per_atom": 20, "cohesive_energy_eV_per_atom": 2.96, "band_gap_eV": 0.24, "gap_is_direct": true, "least_direct_gap_eV": 0.24, "density_g_per_cm3": 6.03, "volume_Å3_per_atom": 26.44, "magnetic_order": "none", "formation_energy_with_spin_orbit_eV_per_atom": -0.334, "band_gap_with_spin_orbit_eV": 0.15, "least_direct_gap_with_spin_orbit_eV": 0.15, "dimensions_of_bonding": 2, "is_polar": false, "nearest_neighbours_Å": {"Sb–Se": 2.78, "Cd–Se": 2.82}, "neighbours": {"Cd": "6 Se at 2.82 Å [CdSe₆ octahedron]", "Sb1 and Sb2": "6 Se at 2.78 to 3.01 Å [SbSe₆ octahedron, angles 84 to 93°]", "Se1": "6 Sb at 2.99 Å", "Se2 and Se3": "3 Sb at 2.78 to 2.80 Å", "Se4": "3 Cd at 2.82 Å and 3 Sb at 3.01 Å"}, "lowest_mixture_of_other_formulas": [{"formula": "Sb2Se3", "space_group": "Pnma", "share_of_atoms": 0.833, "formation_energy_eV_per_atom": -0.289, "structure_is_from": "the Materials Project"}, {"formula": "CdSe", "space_group": "P6_3mc", "share_of_atoms": 0.167, "formation_energy_eV_per_atom": -0.726, "structure_is_from": "the Materials Project"}], "energy_above_that_mixture_meV_per_atom": 20}, "structure": {"cell": {"a": 4.044, "c": 22.407}, "sites": [["Cd", "1a", 0, 0, 0], ["Sb", "2d", "1/3", "2/3", 0.155], ["Sb", "2d", "1/3", "2/3", 0.4165], ["Se", "1b", 0, 0, 0.5], ["Se", "2c", 0, 0, 0.2225], ["Se", "2d", "1/3", "2/3", 0.6521], ["Se", "2d", "1/3", "2/3", 0.9298]], "relaxed_in": "r²SCAN+rVV10", "before_relaxation": {"source": "a calculated one, made by putting other elements into a structure from the Materials Project or the Crystallography Open Database and relaxing it with the learned potential PET-OMat", "space_group": "P-3m1", "cell": {"a": 4.097, "c": 23.306}, "sites": [["Cd", "1a", 0, 0, 0], ["Sb", "2d", "1/3", "2/3", 0.15], ["Sb", "2d", "1/3", "2/3", 0.4198], ["Se", "1b", 0, 0, 0.5], ["Se", "2c", 0, 0, 0.2152], ["Se", "2d", "1/3", "2/3", 0.6461], ["Se", "2d", "1/3", "2/3", 0.9316]]}}, "notes_on_the_results": {"notes": ["With a gap as narrow as this crystal's, r²SCAN+rVV10 can put the wrong valley lowest, as it does in Ge.", "Through its 6 Se, Cd shares edges with 6 Cd and 6 Sb, and corners with 6 Sb. Through its 6 Se, Sb1 shares edges with 3 Cd and 6 Sb, and corners with 3 Cd. Through its 6 Se, Sb2 shares edges with 9 Sb, and corners with 3 Sb (Sb–Se–Sb 180°).", "The strongest bonds, judged by their lengths, form layers, and the shortest contact between those is Se–Se at 3.65 Å.", "The relaxed crystal is itself among the listed phases, one from Alexandria.", "No moments survive from a start with parallel spins.", "The band gap is direct, at Γ.", "In r²SCAN+rVV10, a gap as narrow as this crystal's is often half the real one, or less."]}, "run_times": {"relaxation_and_ground_state": ["The learned potential PET-MAD, first guess at the structure, which DFT may not use (12 atoms): 8 s on 4 vCPUs (AMD EPYC).", "r²SCAN+rVV10 single point, 5 runs (12 atoms): from 5 s (36 k-points) to 19 s (36 k-points, spin-polarised, light settings) on 4 vCPUs (Intel Xeon), summing to 61 s.", "r²SCAN+rVV10 relaxation, 2 runs (12 atoms): 24 s (98 k-points, 6 steps) and 27 s (162 k-points, 4 steps) on 4 vCPUs (Intel Xeon).", "r²SCAN+rVV10 single point with band energies, 3 runs (12 atoms, 144 k-points): from 28 s (bands at 7 k-points) to 36 s (bands at 71 k-points) on 4 vCPUs (Intel Xeon), summing to 92 s.", "r²SCAN+rVV10+SOC single point with band energies (12 atoms, 36 k-points, bands at 8 k-points): 22 s on 4 vCPUs (AMD EPYC 9R45).", "r²SCAN+rVV10+SOC single point with band energies (12 atoms, 36 k-points, with a search for the band edges over many further k-points): 14 s on 16 vCPUs (Intel Xeon).", "Together these used 19 vCPU-minutes."]}}